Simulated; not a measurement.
{"formula": "BaWO4", "space_group": "I4_1/a", "property": "the band gap in LAK, TASK, mTASK or HLE17, semilocal stand-ins for a hybrid", "method": {"name": "a meta-GGA made for gaps, starting from the crystal as relaxed in r²SCAN", "program": "VASP 6.6.1", "settings": {"functional": "TASK"}, "run_in": "TASK", "in_general": "Each meta-GGA is self-consistent on the ground state's structure and magnetic order, without spin–orbit coupling. In our tests against measured gaps, mean errors for s–p semiconductors and wide-gap insulators were: TASK +0.1 and −0.5 eV, mTASK +0.4 and +0.5, LAK −0.2 and −2.4, HLE17 −0.3 and −1.7, and r²SCAN −0.6 and −2.5. All were low for oxides with empty d shells, and TASK averaged −0.7 in oxides and fluorides. VASP gives the levels, and our own scripts find the band edges. Any check in GPAW calls Libxc through a wrapper of our own for LAK and HLE17, and makes some of its PAW files afresh."}, "values": {"band_gap_in_TASK_in_eV": 5.88, "excess_of_the_least_direct_gap_over_the_band_gap_in_TASK_in_eV": 0}, "structure": {"origin_choice": 2, "cell": {"a": 5.644, "c": 12.687}, "sites": [["Ba", "4a", 0, 0.25, 0.125], ["W", "4b", 0, 0.25, 0.625], ["O", "16f", 0.125, 0.0196, 0.7036]], "relaxed_in": "r²SCAN", "starting_structure": "a calculated one from the Materials Project"}, "notes_on_the_results": {"notes": ["Band gap in TASK, by VASP, on the structure that r²SCAN gave: 5.88 eV, direct, at Γ.", "Band gap in r²SCAN itself, by our DFT code in the ground state: 5.25 eV, indirect, from Γ to the zone-boundary point k = (0, 0, 1). Here k is in the reciprocal axes of the conventional cell."]}, "run_times": {"this_calculation": ["VASP, TASK ground state and band-edge search (12 atoms, 4×4×4 k-mesh): 2.8 min on 16 vCPUs (AMD EPYC)."]}}